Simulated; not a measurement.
{"formula": "Bi5Ga3Cl12", "space_group": "R-3c", "property": "spin–orbit splittings at the band edges", "method": {"name": "r²SCAN with spin–orbit coupling", "program": "dft", "known_error": "In our tests on 11 semiconductors with no atom heavier than tellurium, r²SCAN's split-off energies were typically 5% under the measured ones (in Carrier and Wei, arXiv:cond-mat/0403409), while its gaps are usually too narrow, and its spin splittings have had only one test against measurement (Sakano et al., arXiv:1205.3005)."}, "notes": ["The bands, and so the gap, were made self-consistent with spin–orbit coupling, with no atom moved.", "The crystal has an inversion, which with time reversal keeps every level twofold, so no band's spins are split.", "Coordinates of k are in the reciprocal axes of the conventional cell.", "The remaining notes are on the crystal's structure and ground state.", "A measured crystal that otherwise matches it is reported with a distortion to a lower symmetry, which the calculated one lacks.", "Without spin–orbit coupling, the gap in r²SCAN+rVV10 of a compound of Pb, Bi or Po can be far wider than the real one, as it is in PbTe and Bi₂Te₃.", "With spin–orbit coupling a gap in r²SCAN+rVV10 is usually too narrow, so it needn't be nearer the real one than the gap without."], "caution": "The crystal's structure or ground state is in some doubt; see the notes after the results.", "values": {"r²SCAN_gap_without_the_coupling_eV": 2.03, "r²SCAN_gap_with_the_coupling_eV": 1.65, "valence_top_at": "Γ", "conduction_bottom_at": "zone-boundary point k = (0, 0.5, 1)", "valence_spin_splitting_meV": 0, "valence_spin_splitting_coefficient_α_eV_Å": 0, "conduction_spin_splitting_meV": 0, "conduction_spin_splitting_coefficient_α_eV_Å": 0}, "structure": {"cell": {"a": 11.753, "c": 29.934}, "sites": [["Bi", "12c", 0, 0, 0.1714], ["Bi", "18e", 0.1606, 0, 0.25], ["Ga", "18e", 0.5256, 0, 0.25], ["Cl", "36f", 0.0046, 0.4226, 0.1902], ["Cl", "36f", 0.0558, 0.2169, 0.4095]], "relaxed_in": "r²SCAN+rVV10", "starting_structure": "a calculated one from the Materials Project"}, "ground_state": {"method": "r²SCAN+rVV10", "program": "dft", "energy_above_hull_meV_per_atom": 0, "magnetic_order": "none"}, "notes_on_the_results": {"notes": ["Without the coupling, neither edge is a threefold level that lies clear of the other bands, so no split-off energy is given.", "The remaining notes are on the crystal's structure and ground state.", "The ground state's band edges weren't searched for again with spin–orbit coupling, so its gap with that may be too wide."]}, "run_times": {"this_property": ["r²SCAN single point (40 atoms, 2×2×2 k-mesh): 37 s on 4 vCPUs (Intel Xeon).", "r²SCAN single point (40 atoms, 50 k-points): 36 s on 16 vCPUs (Intel Xeon).", "r²SCAN single point with band energies, 2 runs (40 atoms, 2×2×2 k-mesh): 14 s (bands at 14 k-points) and 39 s (bands at 16 k-points) on 16 vCPUs (Intel Xeon).", "r²SCAN+SOC single point with band energies (40 atoms, 2×2×2 k-mesh, with a search for the band edges over many further k-points): 1.7 min on 16 vCPUs (Intel Xeon).", "Together these used 53 vCPU-minutes."]}}